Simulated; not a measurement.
{"material": "amorphous Al₈₀Li₂₀ oxide", "nominal_atomic_percent": {"Al": 34.78, "Li": 8.7, "O": 56.52}, "how_its_cells_were_made": "The learned potential PET-MAD-S 1.6 cooled 6 melts of about 100 atoms (starting temperature 3500 to 3800 K) at 95 to 100 K/ps, with its pressure corrected to DFT's, to 45% of their starting temperature, and then to 300 K in a few ps. VASP, in r²SCAN+rVV10 without spin, then relaxed each glass's atoms and volume at 0 K. Springs kept the hot anions from pairing. So fast a quench leaves more disorder than a real glass has, and the composition may really crystallise or unmix.", "cell": "Number 3 of 6. One cell's values scatter about the glass's.", "atoms_in_the_cell": {"Al": 34, "Li": 8, "O": 55}, "structure": {"method": "A learned potential's quench, last relaxed in r²SCAN+rVV10 by our DFT code.", "cubic_cell_side_angstrom": 10.226, "positions_angstrom": {"Al": [[0.91, 5.86, 2.92], [1.44, 3.34, 3.97], [0.28, 0.35, 4.81], [2.13, 7.04, 8.93], [7.95, 2.04, 8.64], [7.25, 1.42, 1.6], [4.04, 2.01, 4.82], [3.29, 4.43, 1.61], [0.22, 0.81, 2.07], [7.93, 3.98, 0.72], [9.22, 2.74, 6.11], [5.26, 10.1, 2.87], [9.89, 7.2, 7.49], [0.66, 3.5, 0.9], [6.88, 7.03, 6.94], [0.04, 5.47, 5.53], [3.42, 6.24, 4.22], [9.25, 7.76, 3.33], [8.79, 9.72, 10.14], [5.78, 9.21, 10.12], [6.82, 2.84, 3.85], [8.79, 9.75, 7.02], [3.92, 7.33, 1.59], [6.3, 7.27, 3.88], [4.9, 1.43, 7.98], [4.27, 6.81, 7.26], [1.76, 8.38, 6.1], [1.14, 8.46, 1.07], [2.74, 9.43, 3.61], [5.68, 9.59, 5.93], [5.66, 5.84, 9.82], [10.08, 4.57, 8.42], [2.25, 2.37, 7.3], [3.14, 4.2, 9.09]], "Li": [[2.52, 4.78, 6.21], [0.65, 0.1, 8.53], [7.55, 7.18, 0.97], [2.73, 1.53, 1.94], [5.69, 4.78, 5.6], [7.69, 9.98, 4.24], [6.66, 1.74, 6.1], [3.18, 9.69, 8.47]], "O": [[5.91, 0.2, 1.22], [5.87, 6.06, 8.06], [9.74, 6.26, 4.08], [9.26, 5.51, 7.06], [4.88, 6.52, 3.12], [0.53, 1.65, 3.62], [9.13, 3.07, 7.85], [5.17, 7.47, 0.29], [9.65, 1.02, 6.16], [6.46, 2.13, 7.83], [4.5, 4.64, 0.29], [0.99, 6.76, 6.27], [2.54, 7.77, 0.27], [4.75, 0.89, 6.18], [0.49, 4.2, 2.5], [3.83, 2.86, 8.16], [6.64, 1.11, 3.33], [0.24, 8.94, 7.11], [7.77, 2.95, 5.25], [0.25, 7.32, 2.05], [0.96, 1.82, 0.9], [2.13, 4.17, 0.29], [2.84, 8.05, 7.57], [7.44, 8.69, 10.07], [7.17, 5.46, 0.33], [3.82, 0.73, 3.59], [1.9, 5.2, 4.37], [0.2, 3.72, 5.33], [2.72, 6.05, 2.22], [6.83, 6.41, 5.31], [7.32, 10.13, 6.12], [9.56, 4.16, 10.18], [7.53, 3.23, 2.29], [4.05, 5.81, 5.83], [7.5, 2.37, 0.06], [9.49, 9.32, 4.09], [1.53, 3.9, 7.96], [5.78, 9.0, 4.24], [3.95, 8.92, 2.31], [3.34, 5.84, 8.51], [2.16, 0.82, 7.93], [2.94, 3.2, 2.81], [5.42, 8.14, 6.85], [4.92, 10.17, 8.93], [5.26, 3.21, 4.53], [8.71, 0.42, 8.62], [0.5, 6.42, 8.9], [1.46, 9.73, 2.29], [8.79, 0.46, 1.48], [7.61, 7.63, 2.78], [0.2, 9.19, 10.08], [1.84, 9.92, 5.14], [2.72, 7.85, 4.5], [2.56, 2.69, 5.53], [8.27, 7.97, 7.4]]}}, "density": {"method": "The volume that VASP's r²SCAN+rVV10 gave after the learned potential's quench.", "known_error": "It was 4% from the measured density (root mean square) in 45 oxide glasses and dense films.", "g_per_cm3": 2.88}, "thermal_conductivity": {"method": "Calculated by the harmonic theory of Allen and Feldman, in r²SCAN+rVV10 without spin, by our plane-wave PAW DFT code. That relaxed the cell's atoms again at its volume, to 0.003 eV/Å, and found its force constants by perturbation theory, at 500 eV and Γ. They were interpolated to 4×4×4 wavevectors, with the long-ranged forces of the Born charges. A mode's diffusivity sums its couplings to the others by the heat flux, and we gave that sum's delta function a Gaussian's standard deviation of 1.6 meV, which is four spacings of the lower half of the modes. The modes have Bose–Einstein statistics, and the structure is frozen at every temperature. Anharmonicity, the long free paths of sound waves, any electrons' heat and a film's interfaces are left out.", "known_error": "It usually reads low, and it failed its check on films. For about 55 bulk oxide glasses at room temperature, it gave a median 0.8 of the measured value, and 0.65 to 1.1 for eight in ten. About a quarter of those were measured as diffusivities, which we multiplied by our own heat capacities. For 19 oxide and nitride films the median was 0.8 too, but that range was 0.5 to 1.6, and it predicted the changes between one laboratory's films no better than assuming none. In–Zn and In–Ga–Zn oxides read 0.45 to 0.75, and no oxide of Hf or Zr could be checked. Other temperatures are nearly unchecked, and the cold values can be much lower still, as Si₃N₄'s was at 100 K.", "cautions": ["Some of these results are doubtful; see the notes after them."], "at_300_k_w_per_m_k": 1.41, "along_x_y_and_z_at_300_k_w_per_m_k": [1.4, 1.35, 1.47], "by_temperature_w_per_m_k": {"100 K": 0.537, "150 K": 0.852, "200 K": 1.09, "250 K": 1.27, "300 K": 1.41, "400 K": 1.58, "500 K": 1.68, "600 K": 1.74}, "notes_on_the_results": {"cautions": ["In this cell, halving or doubling the Gaussian changes the value at 100 K by 10%."]}}, "dielectric_response": {"method": "Perturbation theory in r²SCAN+rVV10 by our DFT code, on a shifted 2×2×2 mesh, with the ions' part from the harmonic modes at Γ. One soft mode can dominate that part in a cell.", "known_error": "These weren't themselves checked against measurements. In 356 oxide cells both constants were a median 2% above those of a method in VASP, whose static constant erred by about 25% against measured oxides. That one was 1.6 to 1.8 times too high for five of nine films with much La or Zr, and only 0.4 to 0.6 of the four highest measured constants, those of Nb₂O₅, SrTa₂O₆, LaLuO₃ and a bismuth borate.", "electronic_dielectric_constant": 2.69, "static_dielectric_constant": 7.77, "mean_born_charges_e": {"Al": 2.66, "Li": 1.03, "O": -1.8}}, "run_times": ["r²SCAN+rVV10 relaxation, perturbation theory with a field and Allen–Feldman sums in our DFT code (97 atoms): 307 s on 16 vCPUs (AMD EPYC)."]}